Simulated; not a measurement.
{"formula": "In7AlAs8", "space_group": "F-43m", "property": "point defect", "of": {"defect": "As vacancy", "site": ["As", "16e", 0.875, 0.875, 0.875]}, "method": {"name": "r²SCAN+rVV10 supercell at one k-point, searched from several starting structures in PBEsol, corrected for its size, and set against HSE06's band edges", "program": "VASP 6.6.1, with our DFT code for the band edges and the permittivity, and pydefect 0.10.1 for the correction", "known_error": "Seven anion vacancies' levels were 0.6 eV from measured ones on average; formation energies were 0.5 eV off for Schottky and Frenkel pairs, nearly all in halides, and a like calculation of neutral oxygen vacancies was 0.8 eV off."}, "caution": "Some of these results are doubtful; see the notes after them.", "values": {"host_band_gap_eV": 0.69, "stable_charges": [1, 0], "further_charges_may_be_stable": true, "transition_levels": [{"charges": "+1/0", "above_valence_band_eV": 0.69, "below_conduction_band_eV": 0.0, "kind": "shallow donor"}], "formation_energy_with_fermi_level_at_valence_band_top_eV": {"+3": 1.61, "+2": 1.76, "+1": 1.25, "0": 1.95}, "formation_energy_with_fermi_level_in_mid_gap_eV": 1.6, "growth_for_these_energies": {"favours_the_defect": "most", "chemical_potentials_from_elements_at_0_K_eV": {"As": -0.72}, "in_equilibrium_with": ["the phases into which the crystal would decompose, in its place", "elemental In", "solid InAlAs₂ from Alexandria"]}, "opposite_growth": {"chemical_potentials_from_elements_at_0_K_eV": {"As": 0.0}, "in_equilibrium_with": ["the phases into which the crystal would decompose, in its place", "elemental As"], "adds_to_formation_energy_eV": 0.72}}, "structure": {"cell": {"a": 12.055}, "sites": [["In", "4a", 0, 0, 0], ["In", "24g", 0.0007, 0.25, 0.25], ["Al", "4b", 0.5, 0.5, 0.5], ["As", "16e", 0.3804, 0.3804, 0.3804], ["As", "16e", 0.875, 0.875, 0.875]], "relaxed_in": "r²SCAN+rVV10", "starting_structure": "an ordered model of a disordered alloy, made by putting other elements into a structure from the Materials Project or the Crystallography Open Database and relaxing it with the learned potential PET-OMat"}, "ground_state": {"method": "r²SCAN+rVV10", "program": "our DFT code", "energy_above_hull_meV_per_atom": 8, "magnetic_order": "none"}, "notes_on_the_results": {"notes": ["Charges from +3 to +1 were calculated, in a supercell of 64 atoms whose images lie 12.1 Å apart. There, at one mean-value k-point, away from Γ, VASP relaxed eight defect structures with PBEsol, and then, with r²SCAN+rVV10, the best at each charge that the defect held. A relaxation stops, often at its first step in the second functional, once it is predicted to gain under 4 meV more in the first or 8 meV in the second, and that gain is counted. One that runs out of steps may have up to 50 meV left. The size correction (after Kumagai and Oba) uses a static permittivity of 13.7, from our DFT code's perturbation theory with r²SCAN. That functional gives this crystal a direct gap of only 0.43 eV, so the permittivity is a rough one, from a coarse k-mesh that avoids the points of high symmetry. Of two sites it is on the one that is lowest at a charge of +3, by 0.43 eV in PBEsol. Its other charges were started only there, and on another site its levels may differ.", "Aligned by the mean electrostatic potential, HSE06's valence-band top lies 0.15 eV below r²SCAN+rVV10's, and its conduction-band bottom 0.14 eV above r²SCAN+rVV10's, whose gap is 0.40 eV with the supercell's settings. Unless it is said below, a deep level stays put while those edges move, so its depth changes by that edge's shift.", "The level (+1/0) is shallow: no supercell had that charge, and a hydrogen-like model with a calculated band mass of 0.059 free-electron masses binds it by under 0.01 eV.", "At a charge of +1, its 4 nearest In (at first 2.61 Å away) move by up to 0.4 Å outwards and 0.6 Å inwards.", "At a charge of +3 it or the atoms near it can rearrange, but the best such structure that was found misses being stable by 0.36 eV where it comes nearest: its 4 nearest In (at first 2.61 Å away) move about 0.5 Å outwards.", "These energies put the crystal 8 meV per atom above its competing phases of other formulas, which is within the functional's error, so it is taken as level with them, which narrows the chemical potentials' range or fixes them.", "No run was made at a charge of 0, so a deeper state there isn't ruled out. No run was made at a negative charge, since the search stops where PBEsol shows no level of the defect's own for more electrons, so such a state isn't ruled out.", "At a charge of +2, where it isn't stable, the last carriers may be the band's own, which only so small a cell holds near the defect. With so narrow a gap in r²SCAN the bands are far from parabolic, so the band mass is rough, and so is a shallow level's depth.", "The remaining notes are on the crystal's structure and ground state.", "In r²SCAN+rVV10, a gap as narrow as this crystal's is often half the real one, or less."]}, "run_times": {"this_property": ["Our DFT code, r²SCAN single point, 2 runs (16 atoms): 6 s (3×3×3 k-mesh) and 12 s (5×5×5 k-mesh) on 4 vCPUs (AMD EPYC).", "Our DFT code, r²SCAN single point with band energies (16 atoms, 4×4×4 k-mesh, bands at 32 k-points): 15 s on 16 vCPUs (AMD EPYC).", "Our DFT code, r²SCAN single point with band energies, 2 runs (16 atoms, 4×4×4 k-mesh): 10 s (bands at 2 k-points) and 15 s (bands at 4 k-points) on 4 vCPUs (AMD EPYC).", "Our DFT code, HSE06 single point (16 atoms, 4×4×4 k-mesh): 91 s on 16 vCPUs (AMD EPYC).", "Our DFT code, r²SCAN DFPT permittivity and Born charges with their ground state (16 atoms, 3×3×3 k-mesh): 1.9 min on 16 vCPUs (AMD EPYC).", "Our DFT code, r²SCAN DFPT Γ-point phonons with their ground state (16 atoms, 3×3×3 k-mesh): 11 min on 16 vCPUs (AMD EPYC).", "pydefect, finite-size charge corrections, 11 runs: 2 to 4 s each on 4 vCPUs, summing to 29 s.", "Its runs, timed or not, include those on the perfect crystal, and any on an element, but not those behind its hull of competing phases."]}}